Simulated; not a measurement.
{"formula": "Lu2O3", "space_group": "Ia-3", "property": "point defect", "of": {"defect": "Ce on Lu's site", "site": ["Lu", "8a", 0, 0, 0]}, "method": {"name": "HSE06 supercell at one k-point, with the atoms relaxed from where r²SCAN left them after a search in PBEsol, and corrected for its size, with r²SCAN's changes of energy in a larger supercell of 160 atoms", "program": "VASP 6.6.1, with our DFT code for the band gap and the permittivities, and pydefect 0.10.1 for the correction", "known_error": "Levels of a 4f shell weren't checked against measurement, but in r²SCAN Eu's lay 1.1 and 2.9 eV nearer the valence band, in two crystals, than an empirical model of spectra puts them; those tests had no larger supercell and no relaxation in the hybrid."}, "notes": ["Where Ce has a partly filled d or f shell, its levels are less sure, since its starting structures and spins come from semilocal functionals, and a hybrid too can misplace such a shell. Spin–orbit coupling is left out, though it is strong in the f shell of Ce.", "Only the nearest neighbours are listed, so longer bonds may be left out. An element's sites are numbered in the order in which the structure lists them.", "The remaining notes are on the crystal's structure and ground state.", "The gap in r²SCAN is typically 20 to 30% too narrow, by our tests."], "caution": "Some of these results are doubtful; see the notes after them.", "structure": {"cell": {"a": 10.359}, "sites": [["Lu", "8a", 0, 0, 0], ["Lu", "24d", 0.2831, 0, 0.25], ["O", "48e", 0.0975, 0.1417, 0.6299]], "relaxed_in": "r²SCAN", "starting_structure": "a calculated one from the Materials Project"}, "values": {"host_band_gap_eV": 5.36, "stable_charges": [1, 0], "transition_levels": [{"charges": "+1/0", "above_valence_band_eV": 2.99, "below_conduction_band_eV": 2.37}], "capture_of_a_carrier": {"charge_before": 0, "captures": "hole", "zero_phonon_line_eV": 2.99, "relaxation_energy_eV": 1.17, "mean_phonon_energy_meV": 66, "huang_rhys_factor": 17.7, "classical_barrier_to_nonradiative_capture_eV": 0.71, "emission_peak_if_radiative_eV": 1.82, "emission_width_at_300_K_eV": 0.71}}, "ground_state": {"method": "r²SCAN", "program": "our DFT code", "energy_above_hull_meV_per_atom": 0, "magnetic_order": "none"}, "notes_on_the_results": {"notes": ["Charges from +1 to −1 were calculated, in a supercell of 80 atoms whose images lie 10.4 Å apart. There, at one mean-value k-point, away from Γ, VASP relaxed 24 defect structures with PBEsol, and then, with r²SCAN, the best at each charge that the defect held. A relaxation stops, often at its first step in the second functional, once it is predicted to gain under 4 meV more in the first or 8 meV in the second, and that gain is counted. One that runs out of steps may have up to 50 meV left. The size correction (after Kumagai and Oba) uses a static permittivity of 12.6. Each of two sites of Lu had its own search through the charges. The numbers here are for the site Lu1, on which the defect costs least in r²SCAN, to within 0.05 eV, at a charge of 0.", "VASP then relaxed the perfect cell and three of the defect's structures in HSE06, on the same lattice. The perfect cell's atoms hardly moved. The valence-band top is the perfect cell's highest level, moved by r²SCAN's step from its k-point to the true top, and the gap of 5.4 eV is HSE06's by our DFT code.", "With r²SCAN, VASP also relaxed the states that are stable or nearly so in a larger supercell, of 160 atoms whose images lie 14.6 Å apart, and corrected them likewise. That changed their energies by +0.02 eV at +1, 0.00 eV at 0 and −0.06 eV at −1. HSE06 wasn't run in that cell, and its energies at those charges are given the same changes.", "As the Fermi level rises through the gap, the defect's charge goes from +1 to 0. (+1/0) lies 2.99 eV above the valence-band top and 2.37 eV below the conduction-band bottom. No negative state was found to be stable in the gap (though the crossing (0/−1) lies only 0.03 eV inside the conduction band).", "Counting from the valence-band top, the study from r²SCAN's energies, in the same gap, has (+1/0) at 3.31 eV; (0/−1) at 5.31 eV.", "At a charge of +1, it has 6 O at 2.23 Å, where Lu had 6 O at 2.23 Å. At a charge of 0, with one unpaired electron and 98% of the atoms' spin on one Ce, it has 6 O at 2.34 Å, where Lu had 6 O at 2.23 Å.", "The defect's own relaxation in HSE06 gained 0.02 eV at +1, 0.01 eV at 0 and 0.02 eV at −1.", "At a charge of 0 the defect can capture a hole from the valence-band top, which frees 2.99 eV. The atoms then move, by 1.6 amu^½ Å in mass-weighted distance, and give 1.17 eV to phonons, so the emission peaks at 1.82 eV. Of that relaxation, 0.34 eV is the correction for the cell's size, mostly for the ions' polarisation beyond it. The motion and its forces are only those within the cell. By the forces that set off that motion, the phonons' mean energy is 66 meV, and so the Huang–Rhys factor is 18. That makes the band 0.65 eV wide at half its height in the cold, and 0.71 eV at 300 K. The two states' parabolas cross 0.71 eV up, which is the classical barrier to capture without light. Any error in HSE06's gap passes into these energies. Stiff modes rule the phonons' mean energy, so the Huang–Rhys factor is a lower bound. This isn't the light of a transition within Ce's own d or f shells, which wasn't calculated. In our one test, HSE06 put the emission of C in GaN 0.6 eV too low.", "The levels on the other site are only for information, and are from r²SCAN's energies in the first supercell, counted from HSE06's valence-band top. On Lu2 it costs 0.05 eV more in mid-gap, and has (+1/0) at 3.40 eV.", "HSE06 often makes so wide a gap too narrow, by a few tenths of an eV or, in the widest, by over 2 eV, so levels may lie further from one edge or both than is given, and one just inside the true gap may be missed.", "The remaining notes are on the crystal's structure and ground state.", "Only estimates put some other structures of this formula higher, so one may still be lower. They rest partly on a stored DFT result in our DFT code's r²SCAN+rVV10, shifted by a fit to the scale of our DFT code's r²SCAN, and partly on a structure that a learned potential relaxed, and DFT didn't."]}, "run_times": {"this_property": ["Our DFT code, r²SCAN single point (40 atoms, 3×3×3 k-mesh): 17 s on 4 vCPUs (AMD EPYC).", "Our DFT code, HSE06 single point with band energies (40 atoms, 3×3×3 k-mesh, bands at 3 k-points): 3.6 min on 32 vCPUs (AMD EPYC).", "Our DFT code, r²SCAN single point with band energies (40 atoms, 32 k-points, bands at 4 k-points): 18 s on 4 vCPUs (AMD EPYC).", "Our DFT code, r²SCAN DFPT Γ-point phonons, permittivity and Born charges with their ground state (40 atoms, 3×3×3 k-mesh, further k-points of its own for the field's response): 3.4 min on 16 vCPUs (AMD EPYC).", "pydefect, finite-size charge corrections, 30 runs: 2 to 4 s each on 4 vCPUs, summing to 71 s.", "Its runs, timed or not, include those on the perfect crystal, and the semilocal search for the defect's structures."]}}